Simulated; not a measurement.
{"material": "amorphous Ti₀.₅Zr₀.₅O₁.₄₅N₀.₃₆ on GaN", "family": "amorphous insulators on GaN and silicon carbide", "design": {"channel": "GaN", "host": "Zr", "guest": "Ti", "share": 0.5, "nitrogen": 0.2}, "what": "one periodic stack of amorphous Ti₀.₅Zr₀.₅O₁.₄₅N₀.₃₆ and GaN(0001), with two interfaces", "formula": "Ga120Ti20Zr20H18N136O65", "method": "Quenched from the melt with the learned potential PET-MAD, and partly relaxed in r²SCAN with the channel's inner planes held. The barriers use this stack's line-up, HSE06 edges for the channel, and dielectric-dependent PBE0 edges for the vibrating glass. The channel is two mirrored halves, whose backs are capped with hydrogen and face each other across a gap.", "check_against_measurements": {"summary": "Barriers for holes were compared with 18 photoemission values from three groups, mostly of simple oxides on GaN. A change of insulator within one group's values was 0.63 eV off, against 1.03 eV for predicting no change, but among the metal oxides alone it was hardly better than predicting no change. Barriers for electrons failed the same check (1.6 eV off, no better than no change), and oxynitrides, the interface's own dipole and the other properties are unchecked.", "properties": {"barrier for holes": {"bar": "missed, with an error in a change of 0.63 eV, where 0.5 was allowed and predicting no change gives 1.03", "least_change_taken_as_resolved": "0.65 eV"}}, "failed": {"barrier for electrons": "an error in a change of 1.63 eV, against a bar of 0.50 and 1.60 for predicting no change"}}, "known_limit": "Against 12 measured cases on GaN and SiC, ten of this method's conduction edges were within about 0.8 eV, as often high as low. MgO's was about 3 eV too low, and that of an oxide of Al and Ti 1.5 eV too high. So a change in the barrier for electrons between insulators was no better than predicting none.", "caveats": ["By our own rule, a cell is partly crystallised if its cations' strongest Bragg peak is over half a perfect crystal's. Glassy ones have 0.15 to 0.4 of it, and some lie between.", "The hybrid's gaps of these glasses can miss those of real films by about 2 eV either way. Silica's is 9.9 eV against a measured 8.9 (Afanas'ev and Stesmans, 2000), and MgO's barriers on GaN are 2.3 eV for holes and 0.1 for electrons, against a measured 1.2 and 2.8 (Supardan and colleagues, 2019)."], "against_photoemission": "This very pair wasn't compared. In the check's TiO₂ on GaN, the insulator's conduction edge over the channel's valence edge is 0.53 eV above one group's measured value, and the barrier for holes is 0.34 eV above one group's measured value. In the check's ZrO₂ on GaN, the insulator's conduction edge over the channel's valence edge is 0.32 eV below one group's measured value, and the barrier for holes is 0.75 eV above one group's measured value. Nitrogen moves the valence edge, and this design may miss by another amount.", "quench_ps": 13.8, "partly_crystallised": false, "strongest_bragg_peak_of_the_cations": 0.314, "barriers_ev": {"electrons": 0.662, "holes": -0.0}, "r2scan_gap_at_one_k_point_ev": 1.985, "largest_force_left_ev_angstrom": 0.067, "structure_from_learned_potential": {"lattice_angstrom": [[9.567, 5.524, 0.0], [-9.567, 5.524, 0.0], [0.0, 0.0, 46.412]], "sites_fractional": [["Ga", 0.9966, 0.5012, 0.6033], ["Ga", 0.1632, 0.8347, 0.6032], ["Ga", 0.9937, 1.0, 0.605], ["Ga", 0.1589, 0.3339, 0.6034], ["Ga", 0.3352, 0.6717, 0.6069], ["Ga", 0.3287, 0.169, 0.6044], ["Ga", 0.4951, 0.5014, 0.6036], ["Ga", 0.6641, 0.837, 0.6042], ["Ga", 0.4982, 0.0048, 0.6048], ["Ga", 0.6621, 0.3335, 0.6035], ["Ga", 0.8273, 0.6663, 0.6027], ["Ga", 0.8281, 0.1668, 0.6046], ["N", 0.1669, 0.6673, 0.5912], ["N", 0.3313, 0.0041, 0.5907], ["N", 0.1615, 0.1672, 0.5908], ["N", 0.3275, 0.5019, 0.5917], ["N", 0.4967, 0.8372, 0.5908], ["N", 0.4953, 0.3351, 0.5903], ["N", 0.6609, 0.6676, 0.5902], ["N", 0.831, 0.0023, 0.5903], ["N", 0.6633, 0.1679, 0.5901], ["N", 0.8291, 0.4999, 0.5903], ["N", 0.9961, 0.835, 0.5898], ["N", 0.9943, 0.333, 0.5897], ["Ga", 0.1675, 0.6666, 0.5489], ["Ga", 0.3336, 0.0009, 0.5486], ["Ga", 0.1658, 0.1663, 0.5487], ["Ga", 0.3324, 0.5008, 0.5489], ["Ga", 0.4994, 0.8337, 0.5489], ["Ga", 0.4993, 0.3334, 0.5484], ["Ga", 0.666, 0.667, 0.5483], ["Ga", 0.8333, 0.0004, 0.5486], ["Ga", 0.6663, 0.1664, 0.5484], ["Ga", 0.8328, 0.4998, 0.5483], ["Ga", 0.9998, 0.8341, 0.5483], ["Ga", 0.9989, 0.3327, 0.5482], ["N", 0.0, 0.5, 0.5348], ["N", 0.1667, 0.8333, 0.5348], ["N", 0.0, 0.0, 0.5348], ["N", 0.1667, 0.3333, 0.5348], ["N", 0.3333, 0.6667, 0.5348], ["N", 0.3333, 0.1667, 0.5348], ["N", 0.5, 0.5, 0.5348], ["N", 0.6667, 0.8333, 0.5348], ["N", 0.5, 0.0, 0.5348], ["N", 0.6667, 0.3333, 0.5348], ["N", 0.8333, 0.6667, 0.5348], ["N", 0.8333, 0.1667, 0.5348], ["Ga", 0.0, 0.5, 0.4926], ["Ga", 0.1667, 0.8333, 0.4926], ["Ga", 0.0, 0.0, 0.4926], ["Ga", 0.1667, 0.3333, 0.4926], ["Ga", 0.3333, 0.6667, 0.4926], ["Ga", 0.3333, 0.1667, 0.4926], ["Ga", 0.5, 0.5, 0.4926], ["Ga", 0.6667, 0.8333, 0.4926], ["Ga", 0.5, 0.0, 0.4926], ["Ga", 0.6667, 0.3333, 0.4926], ["Ga", 0.8333, 0.6667, 0.4926], ["Ga", 0.8333, 0.1667, 0.4926], ["N", 0.1667, 0.6667, 0.4788], ["N", 0.3333, 1.0, 0.4788], ["N", 0.1667, 0.1667, 0.4788], ["N", 0.3333, 0.5, 0.4788], ["N", 0.5, 0.8333, 0.4788], ["N", 0.5, 0.3333, 0.4788], ["N", 0.6667, 0.6667, 0.4788], ["N", 0.8333, 1.0, 0.4788], ["N", 0.6667, 0.1667, 0.4788], ["N", 0.8333, 0.5, 0.4788], ["N", 0.0, 0.8333, 0.4788], ["N", 1.0, 0.3333, 0.4788], ["Ga", 0.1667, 0.6667, 0.4367], ["Ga", 0.3333, 1.0, 0.4367], ["Ga", 0.1667, 0.1667, 0.4367], ["Ga", 0.3333, 0.5, 0.4367], ["Ga", 0.5, 0.8333, 0.4367], ["Ga", 0.5, 0.3333, 0.4367], ["Ga", 0.6667, 0.6667, 0.4367], ["Ga", 0.8333, 1.0, 0.4367], ["Ga", 0.6667, 0.1667, 0.4367], ["Ga", 0.8333, 0.5, 0.4367], ["Ga", 0.0, 0.8333, 0.4367], ["Ga", 1.0, 0.3333, 0.4367], ["N", 0.0, 0.5, 0.4229], ["N", 0.1667, 0.8333, 0.4229], ["N", 0.0, 0.0, 0.4229], ["N", 0.1667, 0.3333, 0.4229], ["N", 0.3333, 0.6667, 0.4229], ["N", 0.3333, 0.1667, 0.4229], ["N", 0.5, 0.5, 0.4229], ["N", 0.6667, 0.8333, 0.4229], ["N", 0.5, 0.0, 0.4229], ["N", 0.6667, 0.3333, 0.4229], ["N", 0.8333, 0.6667, 0.4229], ["N", 0.8333, 0.1667, 0.4229], ["Ga", 0.0, 0.5, 0.3807], ["Ga", 0.1667, 0.8333, 0.3807], ["Ga", 0.0, 0.0, 0.3807], ["Ga", 0.1667, 0.3333, 0.3807], ["Ga", 0.3333, 0.6667, 0.3807], ["Ga", 0.3333, 0.1667, 0.3807], ["Ga", 0.5, 0.5, 0.3807], ["Ga", 0.6667, 0.8333, 0.3807], ["Ga", 0.5, 0.0, 0.3807], ["Ga", 0.6667, 0.3333, 0.3807], ["Ga", 0.8333, 0.6667, 0.3807], ["Ga", 0.8333, 0.1667, 0.3807], ["N", 0.1667, 0.6667, 0.3669], ["N", 0.3333, 1.0, 0.3669], ["N", 0.1667, 0.1667, 0.3669], ["N", 0.3333, 0.5, 0.3669], ["N", 0.5, 0.8333, 0.3669], ["N", 0.5, 0.3333, 0.3669], ["N", 0.6667, 0.6667, 0.3669], ["N", 0.8333, 1.0, 0.3669], ["N", 0.6667, 0.1667, 0.3669], ["N", 0.8333, 0.5, 0.3669], ["N", 0.0, 0.8333, 0.3669], ["N", 1.0, 0.3333, 0.3669], ["H", 0.3333, 1.0, 0.3449], ["H", 0.1667, 0.1667, 0.3449], ["H", 0.3333, 0.5, 0.3449], ["H", 0.5, 0.8333, 0.3449], ["H", 0.6667, 0.6667, 0.3449], ["H", 0.6667, 0.1667, 0.3449], ["H", 0.8333, 0.5, 0.3449], ["H", 0.0, 0.8333, 0.3449], ["H", 1.0, 0.3333, 0.3449], ["Ga", 0.0011, 0.501, 0.9991], ["Ga", 0.1672, 0.8379, 0.0001], ["Ga", 0.0025, 0.0027, 0.9989], ["Ga", 0.1713, 0.3341, 0.004], ["Ga", 0.3344, 0.6656, 0.9987], ["Ga", 0.3351, 0.1694, 0.001], ["Ga", 0.5055, 0.501, 0.0004], ["Ga", 0.663, 0.8292, 0.9989], ["Ga", 0.4991, 0.9999, 0.0007], ["Ga", 0.6717, 0.3385, 0.9981], ["Ga", 0.8348, 0.6707, 0.9996], ["Ga", 0.8343, 0.1671, 0.0071], ["N", 0.1674, 0.6687, 0.0125], ["N", 0.3342, 0.0025, 0.0143], ["N", 0.1677, 0.1655, 0.0152], ["N", 0.3389, 0.5028, 0.0144], ["N", 0.4988, 0.8331, 0.0132], ["N", 0.5033, 0.3328, 0.0139], ["N", 0.6692, 0.6686, 0.0145], ["N", 0.8319, 0.998, 0.013], ["N", 0.6673, 0.1685, 0.0134], ["N", 0.8377, 0.5036, 0.0136], ["N", 0.0008, 0.8367, 0.014], ["N", 0.0013, 0.3356, 0.0145], ["Ga", 0.1671, 0.6672, 0.0553], ["Ga", 0.3329, 0.0002, 0.0562], ["Ga", 0.1669, 0.1654, 0.0566], ["Ga", 0.3356, 0.5017, 0.0562], ["Ga", 0.4998, 0.8328, 0.0555], ["Ga", 0.5006, 0.3335, 0.0558], ["Ga", 0.6673, 0.6667, 0.056], ["Ga", 0.8332, 0.9974, 0.0563], ["Ga", 0.6649, 0.1674, 0.0565], ["Ga", 0.834, 0.5009, 0.0555], ["Ga", 0.0, 0.8334, 0.0558], ["Ga", 0.0013, 0.3355, 0.0572], ["N", 0.0, 0.5, 0.0697], ["N", 0.1667, 0.8333, 0.0697], ["N", 0.0, 0.0, 0.0697], ["N", 0.1667, 0.3333, 0.0697], ["N", 0.3333, 0.6667, 0.0697], ["N", 0.3333, 0.1667, 0.0697], ["N", 0.5, 0.5, 0.0697], ["N", 0.6667, 0.8333, 0.0697], ["N", 0.5, 0.0, 0.0697], ["N", 0.6667, 0.3333, 0.0697], ["N", 0.8333, 0.6667, 0.0697], ["N", 0.8333, 0.1667, 0.0697], ["Ga", 0.0, 0.5, 0.1119], ["Ga", 0.1667, 0.8333, 0.1119], ["Ga", 0.0, 0.0, 0.1119], ["Ga", 0.1667, 0.3333, 0.1119], ["Ga", 0.3333, 0.6667, 0.1119], ["Ga", 0.3333, 0.1667, 0.1119], ["Ga", 0.5, 0.5, 0.1119], ["Ga", 0.6667, 0.8333, 0.1119], ["Ga", 0.5, 0.0, 0.1119], ["Ga", 0.6667, 0.3333, 0.1119], ["Ga", 0.8333, 0.6667, 0.1119], ["Ga", 0.8333, 0.1667, 0.1119], ["N", 0.1667, 0.6667, 0.1257], ["N", 0.3333, 1.0, 0.1257], ["N", 0.1667, 0.1667, 0.1257], ["N", 0.3333, 0.5, 0.1257], ["N", 0.5, 0.8333, 0.1257], ["N", 0.5, 0.3333, 0.1257], ["N", 0.6667, 0.6667, 0.1257], ["N", 0.8333, 1.0, 0.1257], ["N", 0.6667, 0.1667, 0.1257], ["N", 0.8333, 0.5, 0.1257], ["N", 0.0, 0.8333, 0.1257], ["N", 1.0, 0.3333, 0.1257], ["Ga", 0.1667, 0.6667, 0.1679], ["Ga", 0.3333, 1.0, 0.1679], ["Ga", 0.1667, 0.1667, 0.1679], ["Ga", 0.3333, 0.5, 0.1679], ["Ga", 0.5, 0.8333, 0.1679], ["Ga", 0.5, 0.3333, 0.1679], ["Ga", 0.6667, 0.6667, 0.1679], ["Ga", 0.8333, 1.0, 0.1679], ["Ga", 0.6667, 0.1667, 0.1679], ["Ga", 0.8333, 0.5, 0.1679], ["Ga", 0.0, 0.8333, 0.1679], ["Ga", 1.0, 0.3333, 0.1679], ["N", 0.0, 0.5, 0.1817], ["N", 0.1667, 0.8333, 0.1817], ["N", 0.0, 0.0, 0.1817], ["N", 0.1667, 0.3333, 0.1817], ["N", 0.3333, 0.6667, 0.1817], ["N", 0.3333, 0.1667, 0.1817], ["N", 0.5, 0.5, 0.1817], ["N", 0.6667, 0.8333, 0.1817], ["N", 0.5, 0.0, 0.1817], ["N", 0.6667, 0.3333, 0.1817], ["N", 0.8333, 0.6667, 0.1817], ["N", 0.8333, 0.1667, 0.1817], ["Ga", 0.0, 0.5, 0.2238], ["Ga", 0.1667, 0.8333, 0.2238], ["Ga", 0.0, 0.0, 0.2238], ["Ga", 0.1667, 0.3333, 0.2238], ["Ga", 0.3333, 0.6667, 0.2238], ["Ga", 0.3333, 0.1667, 0.2238], ["Ga", 0.5, 0.5, 0.2238], ["Ga", 0.6667, 0.8333, 0.2238], ["Ga", 0.5, 0.0, 0.2238], ["Ga", 0.6667, 0.3333, 0.2238], ["Ga", 0.8333, 0.6667, 0.2238], ["Ga", 0.8333, 0.1667, 0.2238], ["N", 0.1667, 0.6667, 0.2376], ["N", 0.3333, 1.0, 0.2376], ["N", 0.1667, 0.1667, 0.2376], ["N", 0.3333, 0.5, 0.2376], ["N", 0.5, 0.8333, 0.2376], ["N", 0.5, 0.3333, 0.2376], ["N", 0.6667, 0.6667, 0.2376], ["N", 0.8333, 1.0, 0.2376], ["N", 0.6667, 0.1667, 0.2376], ["N", 0.8333, 0.5, 0.2376], ["N", 0.0, 0.8333, 0.2376], ["N", 1.0, 0.3333, 0.2376], ["H", 0.3333, 1.0, 0.2596], ["H", 0.1667, 0.1667, 0.2596], ["H", 0.3333, 0.5, 0.2596], ["H", 0.5, 0.8333, 0.2596], ["H", 0.6667, 0.6667, 0.2596], ["H", 0.6667, 0.1667, 0.2596], ["H", 0.8333, 0.5, 0.2596], ["H", 0.0, 0.8333, 0.2596], ["H", 1.0, 0.3333, 0.2596], ["Zr", 0.5258, 0.6938, 0.7495], ["Ti", 0.6053, 0.0218, 0.7846], ["Ti", 0.177, 0.7152, 0.8893], ["O", 0.332, 0.1781, 0.9595], ["O", 0.3102, 0.8906, 0.9086], ["Ti", 0.9893, 0.8219, 0.6571], ["Zr", 0.5208, 0.2466, 0.7812], ["O", 0.172, 0.304, 0.913], ["Ti", 0.7804, 0.9736, 0.6708], ["N", 0.3719, 0.5195, 0.8446], ["O", 0.4875, 0.5013, 0.644], ["O", 0.8971, 0.3295, 0.7466], ["O", 0.1761, 0.8748, 0.9601], ["N", 0.3379, 0.7326, 0.8529], ["Zr", 0.6827, 0.1657, 0.8528], ["O", 0.9984, 0.4799, 0.9579], ["O", 0.1083, 0.3993, 0.6997], ["N", 0.6659, 0.8459, 0.6445], ["O", 0.6927, 0.6671, 0.7479], ["O", 0.3704, 0.4908, 0.7597], ["O", 0.1864, 0.0378, 0.8156], ["Zr", 0.7256, 0.3532, 0.7271], ["O", 0.7194, 0.8082, 0.6964], ["O", 0.7427, 0.4352, 0.7748], ["O", 0.9571, 0.7994, 0.6965], ["O", 0.167, 0.6649, 0.6894], ["O", 0.6302, 0.3121, 0.6427], ["O", 0.219, 0.5595, 0.8971], ["O", 0.7642, 0.0573, 0.8696], ["O", 0.6088, 0.536, 0.6916], ["O", 0.9037, 0.7697, 0.8652], ["Ti", 0.7623, 0.6675, 0.7114], ["Zr", 0.3158, 0.8488, 0.6667], ["O", 0.9597, 0.1323, 0.6928], ["Zr", 0.3507, 0.8985, 0.8299], ["O", 0.663, 0.2356, 0.8128], ["Zr", 0.6521, 0.6686, 0.9335], ["Ti", 0.373, 0.4676, 0.8047], ["O", 0.255, 0.5799, 0.8038], ["Ti", 0.1408, 0.2079, 0.8384], ["O", 0.9908, 0.0247, 0.846], ["Zr", 0.3084, 0.0742, 0.8801], ["O", 0.8375, 0.6777, 0.6422], ["O", 0.3199, 0.1986, 0.6444], ["O", 0.8262, 0.8453, 0.9132], ["Ti", 0.2267, 0.5836, 0.7143], ["N", 0.8147, 0.1686, 0.6457], ["Ti", 0.9646, 0.3357, 0.6641], ["N", 0.4194, 0.0192, 0.7892], ["N", 0.4205, 0.6596, 0.7096], ["O", 0.1626, 0.0352, 0.9127], ["Ti", 0.8268, 0.3107, 0.7857], ["O", 0.3693, 0.6987, 0.6472], ["O", 0.3129, 0.2764, 0.6963], ["Ti", 0.4976, 0.7234, 0.837], ["Ti", 0.1658, 0.1729, 0.9422], ["Ti", 0.2323, 0.9787, 0.7815], ["N", 0.725, 0.5106, 0.9109], ["Ti", 0.657, 0.1581, 0.6684], ["O", 0.1654, 0.3233, 0.9646], ["Zr", 0.5323, 0.6747, 0.6703], ["O", 0.5326, 0.4981, 0.9613], ["O", 0.4484, 0.1632, 0.9123], ["N", 0.8449, 0.6824, 0.9584], ["O", 0.2114, 0.296, 0.8045], ["O", 0.83, 0.3064, 0.6924], ["Ti", 0.1947, 0.5414, 0.8441], ["Zr", 0.822, 0.913, 0.873], ["Zr", 0.3268, 0.3091, 0.7396], ["O", 0.5749, 0.8856, 0.7601], ["O", 0.7611, 0.5402, 0.8343], ["Zr", 0.0019, 0.85, 0.9328], ["O", 0.8763, 0.7763, 0.7997], ["Zr", 0.1409, 0.1748, 0.6674], ["N", 0.6945, 0.3635, 0.9582], ["O", 0.1938, 0.8807, 0.861], ["O", 0.6421, 0.1836, 0.7575], ["Zr", 0.1651, 0.4761, 0.9382], ["O", 0.5498, 0.9153, 0.8203], ["N", 0.1586, 0.8377, 0.6436], ["O", 0.6382, 0.763, 0.8607], ["O", 0.4778, 0.0037, 0.9614], ["O", 0.1224, 0.3128, 0.6441], ["N", 0.0184, 0.0217, 0.9585], ["O", 0.4903, 0.0178, 0.6455], ["O", 0.8004, 0.1347, 0.7928], ["Zr", 0.5431, 0.3567, 0.9321], ["O", 0.0563, 0.5911, 0.8581], ["Zr", 0.4982, 0.3412, 0.6685], ["O", 0.1121, 0.239, 0.7434], ["Ti", 0.3176, 0.423, 0.8855], ["O", 0.4682, 0.0775, 0.8559], ["N", 0.018, 0.67, 0.911], ["Zr", 0.1025, 0.7706, 0.7211], ["O", 0.5472, 0.6621, 0.7995], ["O", 0.5008, 0.4034, 0.802], ["N", 0.4694, 0.4981, 0.907], ["O", 0.5311, 0.3462, 0.7412], ["O", 0.6529, 0.0177, 0.689], ["Ti", 0.3458, 0.0013, 0.9405], ["Ti", 0.8497, 0.5259, 0.941], ["O", 0.2701, 0.9224, 0.7016], ["Zr", 0.7133, 0.5855, 0.7974], ["N", 0.9909, 0.9924, 0.6471], ["Ti", 0.1287, 0.6208, 0.7861], ["O", 0.3117, 0.1645, 0.7664], ["O", 0.5773, 0.2444, 0.6946], ["O", 0.3063, 0.6263, 0.96], ["O", 0.9796, 0.4583, 0.8015], ["N", 0.1586, 0.7875, 0.8041], ["O", 0.1083, 0.8901, 0.7526], ["O", 0.8504, 0.5643, 0.7206], ["N", 0.1654, 0.6439, 0.7464], ["O", 0.7776, 0.341, 0.8718], ["Ti", 0.988, 0.2565, 0.724], ["O", 0.6381, 0.7939, 0.9604], ["Zr", 0.8529, 0.5533, 0.873], ["Zr", 0.0221, 0.8482, 0.8296], ["O", 0.2847, 0.2371, 0.8653], ["O", 0.1067, 0.3389, 0.8532], ["O", 0.9868, 0.474, 0.6426]]}, "structure_after_r2scan": {"lattice_angstrom": [[9.567, 5.524, 0.0], [-9.567, 5.524, 0.0], [0.0, 0.0, 46.412]], "sites_fractional": [["Ga", 0.9987, 0.5003, 0.6035], ["Ga", 0.1661, 0.8338, 0.6035], ["Ga", 0.9964, 0.9988, 0.6056], ["Ga", 0.161, 0.3327, 0.6036], ["Ga", 0.3383, 0.6702, 0.607], ["Ga", 0.331, 0.1684, 0.6045], ["Ga", 0.4978, 0.4998, 0.6039], ["Ga", 0.6664, 0.836, 0.6044], ["Ga", 0.5006, 0.004, 0.6049], ["Ga", 0.6645, 0.3323, 0.6037], ["Ga", 0.8298, 0.6655, 0.6029], ["Ga", 0.8307, 0.1657, 0.6049], ["N", 0.1695, 0.6662, 0.5914], ["N", 0.3339, 0.0037, 0.5909], ["N", 0.1636, 0.1665, 0.591], ["N", 0.3301, 0.5006, 0.5919], ["N", 0.499, 0.8364, 0.5909], ["N", 0.4977, 0.334, 0.5903], ["N", 0.6631, 0.6665, 0.5903], ["N", 0.8337, 0.0015, 0.5905], ["N", 0.6657, 0.1668, 0.5903], ["N", 0.8313, 0.499, 0.5904], ["N", 0.9986, 0.8341, 0.59], ["N", 0.9966, 0.3324, 0.5899], ["Ga", 0.1678, 0.6666, 0.5491], ["Ga", 0.334, 0.0009, 0.5488], ["Ga", 0.1659, 0.1661, 0.5488], ["Ga", 0.3328, 0.5007, 0.5491], ["Ga", 0.4997, 0.8338, 0.549], ["Ga", 0.4996, 0.3334, 0.5485], ["Ga", 0.6662, 0.667, 0.5485], ["Ga", 0.8338, 0.0004, 0.5488], ["Ga", 0.6666, 0.1662, 0.5486], ["Ga", 0.8331, 0.4998, 0.5484], ["Ga", 0.0, 0.8341, 0.5484], ["Ga", 0.9992, 0.3327, 0.5484], ["N", 0.0, 0.5, 0.5348], ["N", 0.1667, 0.8333, 0.5348], ["N", 0.0, 0.0, 0.5348], ["N", 0.1667, 0.3333, 0.5348], ["N", 0.3333, 0.6667, 0.5348], ["N", 0.3333, 0.1667, 0.5348], ["N", 0.5, 0.5, 0.5348], ["N", 0.6667, 0.8333, 0.5348], ["N", 0.5, 0.0, 0.5348], ["N", 0.6667, 0.3333, 0.5348], ["N", 0.8333, 0.6667, 0.5348], ["N", 0.8333, 0.1667, 0.5348], ["Ga", 0.0, 0.5, 0.4926], ["Ga", 0.1667, 0.8333, 0.4926], ["Ga", 0.0, 0.0, 0.4926], ["Ga", 0.1667, 0.3333, 0.4926], ["Ga", 0.3333, 0.6667, 0.4926], ["Ga", 0.3333, 0.1667, 0.4926], ["Ga", 0.5, 0.5, 0.4926], ["Ga", 0.6667, 0.8333, 0.4926], ["Ga", 0.5, 0.0, 0.4926], ["Ga", 0.6667, 0.3333, 0.4926], ["Ga", 0.8333, 0.6667, 0.4926], ["Ga", 0.8333, 0.1667, 0.4926], ["N", 0.1667, 0.6667, 0.4788], ["N", 0.3333, 1.0, 0.4788], ["N", 0.1667, 0.1667, 0.4788], ["N", 0.3333, 0.5, 0.4788], ["N", 0.5, 0.8333, 0.4788], ["N", 0.5, 0.3333, 0.4788], ["N", 0.6667, 0.6667, 0.4788], ["N", 0.8333, 1.0, 0.4788], ["N", 0.6667, 0.1667, 0.4788], ["N", 0.8333, 0.5, 0.4788], ["N", 0.0, 0.8333, 0.4788], ["N", 1.0, 0.3333, 0.4788], ["Ga", 0.1667, 0.6667, 0.4367], ["Ga", 0.3333, 1.0, 0.4367], ["Ga", 0.1667, 0.1667, 0.4367], ["Ga", 0.3333, 0.5, 0.4367], ["Ga", 0.5, 0.8333, 0.4367], ["Ga", 0.5, 0.3333, 0.4367], ["Ga", 0.6667, 0.6667, 0.4367], ["Ga", 0.8333, 1.0, 0.4367], ["Ga", 0.6667, 0.1667, 0.4367], ["Ga", 0.8333, 0.5, 0.4367], ["Ga", 0.0, 0.8333, 0.4367], ["Ga", 1.0, 0.3333, 0.4367], ["N", 0.0, 0.5, 0.4229], ["N", 0.1667, 0.8333, 0.4229], ["N", 0.0, 0.0, 0.4229], ["N", 0.1667, 0.3333, 0.4229], ["N", 0.3333, 0.6667, 0.4229], ["N", 0.3333, 0.1667, 0.4229], ["N", 0.5, 0.5, 0.4229], ["N", 0.6667, 0.8333, 0.4229], ["N", 0.5, 0.0, 0.4229], ["N", 0.6667, 0.3333, 0.4229], ["N", 0.8333, 0.6667, 0.4229], ["N", 0.8333, 0.1667, 0.4229], ["Ga", 0.0, 0.5, 0.3807], ["Ga", 0.1667, 0.8333, 0.3807], ["Ga", 0.0, 0.0, 0.3807], ["Ga", 0.1667, 0.3333, 0.3807], ["Ga", 0.3333, 0.6667, 0.3807], ["Ga", 0.3333, 0.1667, 0.3807], ["Ga", 0.5, 0.5, 0.3807], ["Ga", 0.6667, 0.8333, 0.3807], ["Ga", 0.5, 0.0, 0.3807], ["Ga", 0.6667, 0.3333, 0.3807], ["Ga", 0.8333, 0.6667, 0.3807], ["Ga", 0.8333, 0.1667, 0.3807], ["N", 0.1667, 0.6667, 0.3669], ["N", 0.3333, 1.0, 0.3669], ["N", 0.1667, 0.1667, 0.3669], ["N", 0.3333, 0.5, 0.3669], ["N", 0.5, 0.8333, 0.3669], ["N", 0.5, 0.3333, 0.3669], ["N", 0.6667, 0.6667, 0.3669], ["N", 0.8333, 1.0, 0.3669], ["N", 0.6667, 0.1667, 0.3669], ["N", 0.8333, 0.5, 0.3669], ["N", 0.0, 0.8333, 0.3669], ["N", 1.0, 0.3333, 0.3669], ["H", 0.3333, 1.0, 0.3449], ["H", 0.1667, 0.1667, 0.3449], ["H", 0.3333, 0.5, 0.3449], ["H", 0.5, 0.8333, 0.3449], ["H", 0.6667, 0.6667, 0.3449], ["H", 0.6667, 0.1667, 0.3449], ["H", 0.8333, 0.5, 0.3449], ["H", 0.0, 0.8333, 0.3449], ["H", 1.0, 0.3333, 0.3449], ["Ga", 0.0005, 0.4985, 0.9991], ["Ga", 0.1671, 0.836, 0.0], ["Ga", 0.0025, 0.0006, 0.9984], ["Ga", 0.1715, 0.3321, 0.0036], ["Ga", 0.3331, 0.6627, 0.9984], ["Ga", 0.3353, 0.1681, 0.0007], ["Ga", 0.5061, 0.4996, 0.0003], ["Ga", 0.6622, 0.8263, 0.9983], ["Ga", 0.4987, 0.9981, 0.0005], ["Ga", 0.671, 0.3365, 0.998], ["Ga", 0.8348, 0.6685, 0.9993], ["Ga", 0.8343, 0.1658, 0.0066], ["N", 0.1671, 0.6669, 0.0126], ["N", 0.334, 0.001, 0.0143], ["N", 0.1678, 0.1637, 0.0151], ["N", 0.339, 0.5009, 0.0143], ["N", 0.4982, 0.8309, 0.0129], ["N", 0.5032, 0.3312, 0.014], ["N", 0.6696, 0.667, 0.0145], ["N", 0.8315, 0.9962, 0.0127], ["N", 0.667, 0.1665, 0.0134], ["N", 0.8373, 0.5015, 0.0137], ["N", 0.001, 0.835, 0.0139], ["N", 0.0018, 0.3335, 0.0146], ["Ga", 0.1669, 0.6671, 0.0551], ["Ga", 0.3328, 0.0001, 0.056], ["Ga", 0.1669, 0.1653, 0.0564], ["Ga", 0.3356, 0.5014, 0.056], ["Ga", 0.4996, 0.8324, 0.0552], ["Ga", 0.5004, 0.3332, 0.0557], ["Ga", 0.6674, 0.6665, 0.0558], ["Ga", 0.8331, 0.9971, 0.0559], ["Ga", 0.6649, 0.1672, 0.0562], ["Ga", 0.8339, 0.5008, 0.0554], ["Ga", 0.9999, 0.8331, 0.0555], ["Ga", 0.0013, 0.3353, 0.057], ["N", 0.0, 0.5, 0.0697], ["N", 0.1667, 0.8333, 0.0697], ["N", 0.0, 0.0, 0.0697], ["N", 0.1667, 0.3333, 0.0697], ["N", 0.3333, 0.6667, 0.0697], ["N", 0.3333, 0.1667, 0.0697], ["N", 0.5, 0.5, 0.0697], ["N", 0.6667, 0.8333, 0.0697], ["N", 0.5, 0.0, 0.0697], ["N", 0.6667, 0.3333, 0.0697], ["N", 0.8333, 0.6667, 0.0697], ["N", 0.8333, 0.1667, 0.0697], ["Ga", 0.0, 0.5, 0.1119], ["Ga", 0.1667, 0.8333, 0.1119], ["Ga", 0.0, 0.0, 0.1119], ["Ga", 0.1667, 0.3333, 0.1119], ["Ga", 0.3333, 0.6667, 0.1119], ["Ga", 0.3333, 0.1667, 0.1119], ["Ga", 0.5, 0.5, 0.1119], ["Ga", 0.6667, 0.8333, 0.1119], ["Ga", 0.5, 0.0, 0.1119], ["Ga", 0.6667, 0.3333, 0.1119], ["Ga", 0.8333, 0.6667, 0.1119], ["Ga", 0.8333, 0.1667, 0.1119], ["N", 0.1667, 0.6667, 0.1257], ["N", 0.3333, 1.0, 0.1257], ["N", 0.1667, 0.1667, 0.1257], ["N", 0.3333, 0.5, 0.1257], ["N", 0.5, 0.8333, 0.1257], ["N", 0.5, 0.3333, 0.1257], ["N", 0.6667, 0.6667, 0.1257], ["N", 0.8333, 1.0, 0.1257], ["N", 0.6667, 0.1667, 0.1257], ["N", 0.8333, 0.5, 0.1257], ["N", 0.0, 0.8333, 0.1257], ["N", 1.0, 0.3333, 0.1257], ["Ga", 0.1667, 0.6667, 0.1679], ["Ga", 0.3333, 1.0, 0.1679], ["Ga", 0.1667, 0.1667, 0.1679], ["Ga", 0.3333, 0.5, 0.1679], ["Ga", 0.5, 0.8333, 0.1679], ["Ga", 0.5, 0.3333, 0.1679], ["Ga", 0.6667, 0.6667, 0.1679], ["Ga", 0.8333, 1.0, 0.1679], ["Ga", 0.6667, 0.1667, 0.1679], ["Ga", 0.8333, 0.5, 0.1679], ["Ga", 0.0, 0.8333, 0.1679], ["Ga", 1.0, 0.3333, 0.1679], ["N", 0.0, 0.5, 0.1817], ["N", 0.1667, 0.8333, 0.1817], ["N", 0.0, 0.0, 0.1817], ["N", 0.1667, 0.3333, 0.1817], ["N", 0.3333, 0.6667, 0.1817], ["N", 0.3333, 0.1667, 0.1817], ["N", 0.5, 0.5, 0.1817], ["N", 0.6667, 0.8333, 0.1817], ["N", 0.5, 0.0, 0.1817], ["N", 0.6667, 0.3333, 0.1817], ["N", 0.8333, 0.6667, 0.1817], ["N", 0.8333, 0.1667, 0.1817], ["Ga", 0.0, 0.5, 0.2238], ["Ga", 0.1667, 0.8333, 0.2238], ["Ga", 0.0, 0.0, 0.2238], ["Ga", 0.1667, 0.3333, 0.2238], ["Ga", 0.3333, 0.6667, 0.2238], ["Ga", 0.3333, 0.1667, 0.2238], ["Ga", 0.5, 0.5, 0.2238], ["Ga", 0.6667, 0.8333, 0.2238], ["Ga", 0.5, 0.0, 0.2238], ["Ga", 0.6667, 0.3333, 0.2238], ["Ga", 0.8333, 0.6667, 0.2238], ["Ga", 0.8333, 0.1667, 0.2238], ["N", 0.1667, 0.6667, 0.2376], ["N", 0.3333, 1.0, 0.2376], ["N", 0.1667, 0.1667, 0.2376], ["N", 0.3333, 0.5, 0.2376], ["N", 0.5, 0.8333, 0.2376], ["N", 0.5, 0.3333, 0.2376], ["N", 0.6667, 0.6667, 0.2376], ["N", 0.8333, 1.0, 0.2376], ["N", 0.6667, 0.1667, 0.2376], ["N", 0.8333, 0.5, 0.2376], ["N", 0.0, 0.8333, 0.2376], ["N", 1.0, 0.3333, 0.2376], ["H", 0.3333, 1.0, 0.2596], ["H", 0.1667, 0.1667, 0.2596], ["H", 0.3333, 0.5, 0.2596], ["H", 0.5, 0.8333, 0.2596], ["H", 0.6667, 0.6667, 0.2596], ["H", 0.6667, 0.1667, 0.2596], ["H", 0.8333, 0.5, 0.2596], ["H", 0.0, 0.8333, 0.2596], ["H", 1.0, 0.3333, 0.2596], ["Zr", 0.5312, 0.6829, 0.75], ["Ti", 0.612, 0.011, 0.7851], ["Ti", 0.1792, 0.7053, 0.8894], ["O", 0.3328, 0.1757, 0.9596], ["O", 0.3115, 0.8794, 0.9093], ["Ti", 0.9946, 0.8195, 0.6576], ["Zr", 0.5303, 0.2366, 0.7816], ["O", 0.1641, 0.2921, 0.9126], ["Ti", 0.7898, 0.9697, 0.6708], ["N", 0.373, 0.5081, 0.8454], ["O", 0.4954, 0.4979, 0.6442], ["O", 0.9067, 0.3229, 0.7464], ["O", 0.1756, 0.869, 0.9603], ["N", 0.3395, 0.7207, 0.8529], ["Zr", 0.6866, 0.1565, 0.8538], ["O", 0.9946, 0.4705, 0.9588], ["O", 0.1129, 0.3891, 0.699], ["N", 0.6741, 0.8429, 0.6445], ["O", 0.6986, 0.6585, 0.7482], ["O", 0.381, 0.4802, 0.7609], ["O", 0.2038, 0.0229, 0.8173], ["Zr", 0.7342, 0.3463, 0.7277], ["O", 0.7302, 0.8027, 0.6959], ["O", 0.7524, 0.4257, 0.7755], ["O", 0.9675, 0.7933, 0.6969], ["O", 0.1759, 0.6579, 0.6889], ["O", 0.6354, 0.3085, 0.6428], ["O", 0.2237, 0.5482, 0.8973], ["O", 0.7716, 0.049, 0.8692], ["O", 0.6183, 0.53, 0.6918], ["O", 0.9095, 0.7612, 0.8658], ["Ti", 0.7713, 0.6622, 0.7117], ["Zr", 0.3227, 0.8448, 0.6665], ["O", 0.9666, 0.1209, 0.6942], ["Zr", 0.3569, 0.8901, 0.8302], ["O", 0.6728, 0.2244, 0.8135], ["Zr", 0.6511, 0.6612, 0.9329], ["Ti", 0.3805, 0.4553, 0.8055], ["O", 0.2656, 0.5706, 0.8035], ["Ti", 0.1411, 0.2003, 0.839], ["O", 0.9971, 0.0129, 0.8453], ["Zr", 0.3091, 0.0662, 0.8794], ["O", 0.8437, 0.6765, 0.6423], ["O", 0.3241, 0.1966, 0.6445], ["O", 0.8268, 0.8371, 0.9132], ["Ti", 0.2349, 0.5738, 0.7132], ["N", 0.8237, 0.1654, 0.6461], ["Ti", 0.9698, 0.3357, 0.6639], ["N", 0.429, 0.01, 0.7896], ["N", 0.4298, 0.6482, 0.7097], ["O", 0.166, 0.0265, 0.913], ["Ti", 0.8371, 0.2999, 0.7859], ["O", 0.3774, 0.6965, 0.6472], ["O", 0.3206, 0.27, 0.6967], ["Ti", 0.5011, 0.7119, 0.8378], ["Ti", 0.1657, 0.1671, 0.9416], ["Ti", 0.2421, 0.9692, 0.7816], ["N", 0.724, 0.5053, 0.911], ["Ti", 0.6639, 0.1526, 0.6689], ["O", 0.1646, 0.3167, 0.9645], ["Zr", 0.5421, 0.6699, 0.6703], ["O", 0.5351, 0.4938, 0.9616], ["O", 0.4461, 0.1559, 0.9122], ["N", 0.8461, 0.6764, 0.9584], ["O", 0.2195, 0.284, 0.8052], ["O", 0.8363, 0.3028, 0.6923], ["Ti", 0.196, 0.5323, 0.843], ["Zr", 0.8261, 0.9024, 0.8725], ["Zr", 0.3373, 0.3006, 0.7402], ["O", 0.5789, 0.8735, 0.7609], ["O", 0.7658, 0.5303, 0.8347], ["Zr", 0.0023, 0.8422, 0.9323], ["O", 0.883, 0.7656, 0.8005], ["Zr", 0.1484, 0.1753, 0.6679], ["N", 0.6928, 0.3566, 0.9582], ["O", 0.1972, 0.8676, 0.862], ["O", 0.6526, 0.1754, 0.758], ["Zr", 0.1594, 0.4667, 0.938], ["O", 0.5556, 0.9059, 0.8212], ["N", 0.1639, 0.8365, 0.644], ["O", 0.6369, 0.7515, 0.863], ["O", 0.4781, 0.001, 0.9614], ["O", 0.1279, 0.3118, 0.6443], ["N", 0.0188, 0.0151, 0.9581], ["O", 0.4966, 0.014, 0.6456], ["O", 0.8092, 0.1244, 0.7925], ["Zr", 0.5398, 0.349, 0.9319], ["O", 0.0573, 0.5807, 0.8586], ["Zr", 0.5055, 0.3361, 0.669], ["O", 0.1236, 0.236, 0.744], ["Ti", 0.3146, 0.4164, 0.8862], ["O", 0.4717, 0.0684, 0.8569], ["N", 0.0214, 0.6578, 0.9118], ["Zr", 0.1113, 0.7611, 0.721], ["O", 0.5557, 0.6506, 0.8011], ["O", 0.5089, 0.3915, 0.8029], ["N", 0.4644, 0.4837, 0.9081], ["O", 0.5408, 0.3379, 0.7419], ["O", 0.6608, 0.0129, 0.689], ["Ti", 0.3444, 0.9935, 0.94], ["Ti", 0.8472, 0.5179, 0.941], ["O", 0.2825, 0.9142, 0.7023], ["Zr", 0.7195, 0.5754, 0.7975], ["N", 0.9964, 0.9912, 0.6476], ["Ti", 0.1391, 0.6108, 0.7856], ["O", 0.3206, 0.1543, 0.7669], ["O", 0.5846, 0.2382, 0.6947], ["O", 0.299, 0.6167, 0.9602], ["O", 0.9924, 0.4475, 0.8018], ["N", 0.167, 0.7744, 0.8044], ["O", 0.1165, 0.8766, 0.753], ["O", 0.8582, 0.5583, 0.7214], ["N", 0.176, 0.6323, 0.7458], ["O", 0.7795, 0.33, 0.8739], ["Ti", 0.997, 0.2474, 0.7244], ["O", 0.6367, 0.7859, 0.9602], ["Zr", 0.8544, 0.5412, 0.8731], ["Zr", 0.0294, 0.8367, 0.83], ["O", 0.2821, 0.2284, 0.866], ["O", 0.1035, 0.3296, 0.8527], ["O", 0.9904, 0.4744, 0.6428]]}, "definitions": "The barrier for holes is the channel's valence edge less the insulator's, and that for electrons is the insulator's conduction edge less the channel's. By our own rule, the glass's valence edge passes over one filled level for every 20 anions, which in oxides usually puts it 0.2 to 0.7 eV under the highest, and with nitrogen can put it further. Its conduction edge passes over up to as many empty levels that are spread over fewer than ten atoms.", "run_times": ["r²SCAN and HSE06 on the channel's crystal (4 atoms): 11 s on 16 vCPUs (Intel Xeon).", "melt, quench and vibrations of the glass with PET-MAD, 6 runs (107 atoms): 2,692 to 2,924 s each on 4 vCPUs (AMD EPYC).", "r²SCAN relaxation of the glass in the DFT code, 6 runs (107 atoms): 212 to 533 s each on 16 vCPUs (AMD EPYC, Intel Xeon).", "levels of the glass in the DFT code, once with HSE06 and twice with dielectric-dependent PBE0, 6 runs (107 atoms): 325 to 610 s each on 16 vCPUs (AMD EPYC, Intel Xeon).", "melt and quench of the insulator on the channel with PET-MAD, 10 runs (289 atoms): 1,182 to 1,718 s each on 16 vCPUs (AMD EPYC).", "r²SCAN relaxation of the stack in the DFT code, 10 runs (379 atoms): 376 to 1,100 s each on 16 vCPUs (AMD EPYC, Intel Xeon)."]}